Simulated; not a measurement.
{"fragment": "Si3H8", "formula": "Si3H8", "covered_by": "CH3*, 12 in the cell, or 7.9 a nm²", "face": "TaSi₂(10-12)", "about": "Part of a network of reactions for the thermal atomic layer deposition of TaSi2 on itself. The slab was cut from the crystal at rev-vdW-DF2's lattice (a = 4.800, c = 6.586 Å), and is 7.6 Å thick, with its lowest 52% of atoms held and Si outermost. In rev-vdW-DF2 it had the lowest surface energy of 24 endings of 6 low-index faces that aren't polar, each in its smallest cell, at chemical potentials midway between those of the film's equilibria with its two neighbouring solids. In rev-vdW-DF2's tests of this slab with Cl, CO and an adatom, a finer k-mesh than the energies' moved an energy of adsorption by up to 0.009 eV (0.6%), a wider cell (where the site was the same) by 0.01 eV (0.7%), and more held layers by 0.06 eV (3.8%), where the percentages are of those energies' mean size.", "method": "Plane-wave PAW DFT in our DFT code. rev-vdW-DF2 made the structures and vibrations, from starts that learned potentials proposed, and r²SCAN+rVV10, optB88-vdW and RPBE are single points on those structures. optB88-vdW is close kin to rev-vdW-DF2, so their agreement shows little. RPBE has no dispersion, so it binds large fragments too weakly, to the slab and to each other. A star marks what is adsorbed. Energies are electronic, with no zero-point energy unless they say so. PET-MAD ran with D3 dispersion. The slab is Ta27Si60, with its lowest 45 atoms held, in a cell of 1.53 nm² by 27.5 Å, with a dipole correction. Its k-mesh is 2×2 shifted for structures and 3×3 shifted for energies, which are extrapolated from a Gaussian smearing of 0.2 eV. Each energy had a search for lower electronic states. rev-vdW-DF2's also tested for a magnet, and the other methods have spin only where it found one. In a bond or a structure the slab's atoms are marked (s) and the layer's (l), and z is from the slab's highest atom under the layer alone. Atoms count as bonded within 1.22 times the sum of their covalent radii plus 0.1 Å, and hollows of different stacking aren't told apart. Wavenumbers are with the slab held still, so by the reduced mass the stretch of a bond to one of its atoms is too low, by up to about half where that atom is much the lighter. The layer is held still too, so the stretch of a heavy atom's bond to one of its light atoms can be several times too low. The layer's copies are spectators, and whatever the equation names is added to them. Every structure has that same count, which stay whole on the slab but are arranged anew, and its energy is taken against the layer alone, as its own search arranged it, which needn't be the lowest way. What is added can squeeze the spectators into the rest of a small cell, which can cost more than on a wide face at this coverage. Only a metal atom that is added, bare or in a complex, may bond to spectators, and not if one of its ligands is their like. Any other bond to one counts as another species, and so as another step. Whether such a layer would form, or last at a process's temperature, isn't tested here.", "the_layer_alone_in_rev-vdW-DF2": {"copies_by_their_bonds": {"C to 1 Si": 7, "C to 1 Si and 1 Ta; H to 1 Ta": 3, "C to 1 Ta": 2}, "it_rebuilds_the_face": "It moves atoms of the slab by up to about 1.1 Å."}, "known_errors": ["Against 9 binding energies of H, O and small molecules on Ru, Rh and Ir, derived from measurements, the mean absolute error was 0.33 eV (29% of the mean size) in rev-vdW-DF2, 0.49 (43%) in r²SCAN+rVV10, 0.33 (29%) in optB88-vdW and 0.29 (25%) in RPBE. In rev-vdW-DF2, all of them were too strong. RPBE's error is mostly that of NH₃ and two alkanes, which it binds too weakly or not at all. In rev-vdW-DF2, 7 differences between them of over 0.2 eV (0.61 on average) were 25% off, and 100% had the right sign. So rev-vdW-DF2 missed our pass mark (0.2 eV and 25%, with differences under 50% off and 85% right in sign). Trends between faces are barely tested. No measured case had a halogen, a precursor or a large ligand, or was on Mo or a compound.", "That check is of clean faces. Among spectators only two values were checked, water's binding among O on Ru and CO's barrier to burning among O on Rh (with 0.44 of a layer, against the measured 0.5), and the mean absolute error was 0.18 eV (20% of the mean size) in rev-vdW-DF2, 0.33 (37%) in r²SCAN+rVV10, 0.18 (21%) in optB88-vdW and 0.27 (30%) in RPBE. These are too few for a pass.", "A lower arrangement may exist. A fragment that is no step's reactant has seldom had such a start.", "Of 161 random states and tops on covered faces, a search twice as long from another seed found one lower by over 0.1 eV for 29 (18%), by 1.12 eV at most, and only a higher one for 25. It found one for 1 of the 2 that had none.", "In 14 random cases with no spin in the narrower cells, VASP's r²SCAN+rVV10 gave the saddles' heights over their two ends within 0.008 eV of this program's on average (1.0% of their mean size), and 0.04 eV at worst."], "search": "The learned potential PET-MAD relaxed 112 starts, and then 64 changes to the lowest. The starts brought the free molecule down onto the layer or into a hole in it, or took its poses from the clean face, so a lower form may lie behind a barrier. One more had DFT's state on the clean face, held while the spectators settled. Some were set aside, as it broke up (18 starts); one of the slab's atoms left its site (17 starts); two spectators came within bonding distance (1 start). Another learned potential relaxed the lowest again. DFT relaxed 6 of the proposed structures.", "reaction": "Si3H8(g) → Si3H8*", "its_energy_eV": {"covered": {"rev-vdW-DF2": -0.4, "r²SCAN+rVV10": -0.39, "optB88-vdW": -0.55, "RPBE": 0.26, "range": "0.81 eV, 202% of their mean size (0.16 eV without RPBE)", "signs": "differ, but only by RPBE's"}, "clean": {"rev-vdW-DF2": -1.15, "r²SCAN+rVV10": -1.23, "optB88-vdW": -1.01, "RPBE": -0.08}}, "rise_from_the_clean_face_eV": {"rev-vdW-DF2": 0.75, "r²SCAN+rVV10": 0.83, "optB88-vdW": 0.46, "RPBE": 0.34, "range": "0.49 eV, 82% of their mean size (0.37 eV without RPBE)", "signs": "agree"}, "in_rev-vdW-DF2": {"bonded": "it lies clear of the slab", "bonded_on_the_clean_face": "Si to 1 Si and 2 Ta; H to 1 Ta (×2)", "bonds_to_the_slab_Å": "none, and the nearest contact is 3.46 Å", "own_bonds_Å": {"Si1–H2": 1.49, "Si1–H3": 1.5, "Si1–H4": 1.5, "Si1–Si5": 2.35, "Si5–H6": 1.5, "Si5–H7": 1.5, "Si5–Si8": 2.35, "Si8–H9": 1.49, "Si8–H10": 1.5, "Si8–H11": 1.5}, "bader_charge_e": 0.01, "bader_charges_e": {"Si1": 1.92, "Si5": 1.3, "Si8": 1.93}, "work_function_eV": {"the_layer_alone": 3.88, "with_it": 3.86}, "wavenumbers_cm-1": "29 34 40 50 58 80 99 134 179 322 375 418 434 449 546 567 677 682 844 858 899 913 917 920 925 2131 2138 2141 2145 2149 2152 2153 2161", "to_the_nearest_spectators_Å": ["H10–H(l) 2.46", "H6–H(l) 2.47", "H4–H(l) 2.57"], "structure_Å": "Si1 0.00 0.00 4.32; H2 -1.01 -1.08 4.55; H3 1.21 -0.29 5.15; H4 0.41 -0.03 2.88; Si5 -0.85 2.12 4.87; H6 -1.96 2.47 3.93; H7 -1.41 2.08 6.25; Si8 0.86 3.74 4.78; H9 1.50 3.87 6.12; H10 1.91 3.34 3.79; H11 0.32 5.07 4.36; H(l) 3.63 3.47 2.04; H(l) -3.33 3.10 1.97; H(l) 2.74 0.25 1.86"}, "notes": ["Si3H8* is bound differently on the clean face (Si to 1 Si and 2 Ta; H to 1 Ta (×2)), so the two faces' values are of unlike states."], "doubts": ["Some of these results are doubtful; see the notes after them."], "notes_on_the_results": {"doubts": ["Si3H8*, with the layer, moves an atom of the slab by about 1.16 Å, so it doesn't simply lie on the face as that was cut.", "In rev-vdW-DF2 3 of 6 starts of Si3H8* didn't stay as they were. The lowest of those became SiH3SiH2SiH2* + H*, 0.28 eV below the given state, which may be short-lived.", "On PET-MAD 24 of 112 starts of Si3H8* broke up, so it may split where it reaches the slab, as most of those starts put it in a ready hole in the layer. Its state is only the lowest that stayed whole.", "In rev-vdW-DF2 3 of 4 starts of Si3H8* on the clean face didn't stay as they were. The lowest of those became SiH3SiH2* + SiH2* + H*, 0.81 eV below the given state, which may be short-lived.", "On PET-MAD 12 of 48 starts of Si3H8* on the clean face broke up, so it may split as it lands. Its state is only the lowest that stayed whole."]}, "run_times": ["a search for a fragment's layers with the learned potential PET-MAD (167 atoms): 6,184 s on 16 vCPUs (AMD EPYC).", "anneals by molecular dynamics, and relaxations with a learned potential, and not DFT (135 atoms): 141 s on one shared H100.", "relaxations with a learned potential, and not DFT, 2 runs (135 to 146 atoms): 1 to 2 s each on one shared H100.", "rev-vdW-DF2 relaxation of a slab in our DFT code, 11 runs (135 to 146 atoms): 178 to 848 s each on 16 vCPUs (AMD EPYC, Intel Xeon).", "rev-vdW-DF2 single point on a slab in our DFT code, with a search for lower electronic states, 7 runs (135 to 146 atoms): 101 to 1,354 s each on 16 vCPUs (AMD EPYC, Intel Xeon).", "a search for a fragment's poses with the learned potential PET-MAD (98 atoms): 548 s on 16 vCPUs (AMD EPYC).", "a search for a fragment's poses among spectators with the learned potential PET-MAD (146 atoms): 3,167 s on 16 vCPUs (Intel Xeon).", "a search for spectators' places around a held fragment with the learned potential PET-MAD (146 atoms): 395 s on 16 vCPUs (AMD EPYC).", "r²SCAN+rVV10 single point on a slab in our DFT code, with a search for lower electronic states, 4 runs (135 to 146 atoms): 377 to 793 s each on 16 vCPUs (AMD EPYC, Intel Xeon).", "optB88-vdW single point on a slab in our DFT code, with a search for lower electronic states, 4 runs (135 to 146 atoms): 136 to 454 s each on 16 vCPUs (Intel Xeon).", "RPBE single point on a slab in our DFT code, with a search for lower electronic states, 4 runs (135 to 146 atoms): 111 to 147 s each on 16 vCPUs (Intel Xeon).", "rev-vdW-DF2 force constants of an adsorbate by finite differences in our DFT code, 2 runs (146 atoms): 842 to 1,953 s each on 16 vCPUs (AMD EPYC, Intel Xeon).", "rev-vdW-DF2 relaxation with a molecule's height held in our DFT code, with the learned potential PET-MAD choosing the steps, 2 runs (146 atoms): 230 to 353 s each on 16 vCPUs (AMD EPYC)."]}